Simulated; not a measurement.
{"formula": "Ba8RhPt2In", "space_group": "P2/m", "property": "orbital make-up of the electronic states", "method": {"name": "r²SCAN, with Löwdin's projections of the states", "program": "our DFT code", "known_error": "In our tests on 61 crystals, our DFT code and VASP agreed within 0.05 eV on a centre and 1 point on a share nine times in ten, but another choice of orbitals often changes a share by 10 to 60% of itself, and typically moves a centre by 0.1 eV, or by 0.3 for an early metal's d and 0.7 for a metal's p."}, "notes": ["Our DFT code projects the states on free atoms' orbitals, made orthogonal by Löwdin's method, and our own script averages over energy, so counts and shares are approximate.", "A shell's centre is the mean energy of the middle 80% of its filled states, over all its element's atoms, and its marks are the means around their 10% and 90% points. Its count includes its share of the bonds, so a formally empty shell has one too.", "Energies are from the Fermi level, and states are counted down to −12 eV, or −17 for Ba 5p, In 5s and In 5p. A shell may have gaps between its marks, so its centre is a mean and needn't be a level. Weight in a distant band can pull a mark far out, and the centre too.", "Densities of states are of both spins, and are converged to about 5%, except beside narrow peaks and in dips. Those at the Fermi level are averaged over about 0.1 eV, so beside a steep edge they take in its tail.", "The rest of the states lies in shells that aren't named, such as most elements' outer s, or in no orbital, as between the atoms. Most metals' empty p shells aren't projected on, so their neighbours' counts and shares take in part of that weight.", "The empty d shell of Ba is projected on for the shares, and not for the counts.", "The d shell of Ba is wide enough to take in part of the neighbours' states, so its weight at the Fermi level can be too high.", "These states are calculated without spin–orbit coupling, which would split Ba 5p, In 5p and Pt 5d."], "structure": {"cell": {"a": 7.565, "b": 9.728, "c": 7.587, "beta": 91.72}, "sites": [["Ba", "2m", 0.2932, 0, 0.7009], ["Ba", "2n", 0.3165, 0.5, 0.6772], ["Ba", "4o", 0.2049, 0.2214, 0.1989], ["Rh", "1a", 0, 0, 0], ["Pt", "2l", 0.5, 0.2436, 0.5], ["In", "1b", 0, 0.5, 0]], "relaxed_in": "r²SCAN", "starting_structure": "a calculated one from the Alexandria database"}, "values": {"filled_shells": {"Ba 5p": {"electrons_per_atom": 6.0, "centre_eV": -14.17, "lower_mark_eV": -14.5, "upper_mark_eV": -13.9}, "Rh 4d": {"electrons_per_atom": 9.1, "centre_eV": -1.66, "lower_mark_eV": -1.8, "upper_mark_eV": -1.4}, "Pt 5d": {"electrons_per_atom": 9.6, "centre_eV": -2.84, "lower_mark_eV": -3.0, "upper_mark_eV": -2.7}, "In 5s": {"electrons_per_atom": 1.7, "centre_eV": -5.08, "lower_mark_eV": -5.2, "upper_mark_eV": -3.5}, "In 5p": {"electrons_per_atom": 3.1, "centre_eV": -0.76, "lower_mark_eV": -3.6, "upper_mark_eV": -0.2}}, "states_at_the_fermi_level_per_eV_per_atom": 0.62, "mean_states_per_eV_per_atom_in_ranges_from_the_fermi_level": {"−1.5 to 0 eV": 0.7, "−0.3 to 0 eV": 0.6, "0 to 0.3 eV": 0.53, "0 to 1.5 eV": 1.2}, "shares_at_the_fermi_level_percent": {"Ba 5d": 57, "In 5p": 15, "Rh 4d": 1, "Pt 5d": 1, "the rest": 25}, "states_at_the_fermi_level_per_eV_per_atom_of_its_element": {"Ba 5d": 0.53, "Rh 4d": 0.096, "Pt 5d": 0.047, "In 5s": 0.027, "In 5p": 1.1}}, "ground_state": {"method": "r²SCAN", "program": "our DFT code", "energy_above_hull_meV_per_atom": 64, "magnetic_order": "none"}, "notes_on_the_results": {"notes": ["Within 1.5 eV of the Fermi level the density of states, per eV and atom and averaged over about 0.1 eV, is highest (1.81) at +1.30 eV. Within 1.5 eV of the Fermi level it is lowest (0.35) at −1.20 eV.", "The remaining notes are on the crystal's structure and ground state.", "The crystal's structure is within 0.1 Å of space group Cmmm."]}, "run_times": {"this_property": ["Our DFT code, r²SCAN single point with density of states, 2 runs (12 atoms, 100 k-points, 567-point k-mesh for the density of states): 58 to 68 s each on 16 vCPUs (AMD EPYC).", "Of these, the runs added for the analysis of the shells (methods run: r²SCAN) used 18 vCPU-minutes.", "Of these, the runs added for the analysis of the Fermi level (methods run: r²SCAN) used 15 vCPU-minutes.", "A calculation may also rest on runs that weren't added for it."]}}